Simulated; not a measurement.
{"formula": "Ag5Ge2Te7", "space_group": "C2", "property": "relaxed structure and formation energy", "method": {"name": "r²SCAN+rVV10", "program": "dft"}, "notes": ["A learned potential took the relaxation's first steps, and DFT finished it. No distortion of lower symmetry was looked for, except any that an order of spins or orbitals brings, so the crystal may be unstable against one.", "The values with spin–orbit coupling rest on a further run, with no atom moved. All the others leave it out.", "The hull is built from a list of measured and predicted phases of these elements, in the same method. Most of those were relaxed by a learned potential and then loosely by DFT, which in a few left the potential's cell as it was.", "In our tests the cohesive energies of 22 transition metals missed by 0.4 eV per atom on average, and a compound carries its elements' errors in proportion.", "The states at the Fermi level are averaged over about 0.1 eV.", "A label such as Ag1 counts that element's sites, in the structure's order.", "The formation energy is relative to fcc Ag, diamond Ge and trigonal Te.", "Our list of phases has no other structure of this formula, so none was compared."], "structure": {"cell": {"a": 13.809, "b": 6.407, "c": 9.797, "beta": 99.52}, "sites": [["Ag", "2a", 0, 0, 0], ["Ag", "4c", 0.1401, 0.0261, 0.4396], ["Ag", "4c", 0.2072, 0.515, 0.141], ["Ge", "4c", 0.074, 0.502, 0.7161], ["Te", "2b", 0, 0.745, 0.5], ["Te", "4c", 0.0644, 0.2686, 0.2175], ["Te", "4c", 0.1436, 0.7577, 0.9142], ["Te", "4c", 0.2177, 0.2851, 0.6499]], "relaxed_in": "r²SCAN+rVV10", "before_relaxation": {"source": "a guess, made by putting other elements into another crystal's structure, and relaxing or resizing it with learned potentials", "space_group": "C2", "cell": {"a": 13.991, "b": 6.412, "c": 9.891, "beta": 99.09}, "sites": [["Ag", "2a", 0, 0, 0], ["Ag", "4c", 0.1388, 0.0213, 0.4373], ["Ag", "4c", 0.2104, 0.513, 0.1403], ["Ge", "4c", 0.0737, 0.4972, 0.716], ["Te", "2b", 0, 0.738, 0.5], ["Te", "4c", 0.0654, 0.2687, 0.2175], ["Te", "4c", 0.1421, 0.7527, 0.9134], ["Te", "4c", 0.216, 0.2801, 0.6484]]}}, "values": {"formation_energy_eV_per_atom": -0.05, "energy_above_hull_meV_per_atom": 14, "cohesive_energy_eV_per_atom": 3.01, "band_gap_eV": 0.0, "states_at_fermi_level_per_eV_per_atom": 0.4, "unenhanced_sommerfeld_coefficient_mJ_per_K2_per_mol_of_atoms": 0.94, "density_g_per_cm3": 6.13, "volume_Å3_per_atom": 30.53, "magnetic_order": "none", "formation_energy_with_spin_orbit_eV_per_atom": -0.049, "band_gap_with_spin_orbit_eV": 0.0, "states_at_fermi_level_with_spin_orbit_per_eV_per_atom": 0.35, "dimensions_of_bonding": 3, "is_polar": true, "nearest_neighbours_Å": {"Ge–Te": 2.59, "Ag–Te": 2.72}, "neighbours": {"Ag1, Ag2 and Ag3": "4 Te at 2.72 to 2.78 Å [AgTe₄ tetrahedron, angles 103 to 116°]", "Ge": "4 Te (2 at 2.59, 1 at 2.60 and 1 at 2.69 Å) [GeTe₄ tetrahedron, angles 106 to 112°]", "Te1": "2 Ge at 2.69 Å and 2 Ag at 2.78 Å", "Te2, Te3 and Te4": "1 Ge at 2.59 to 2.60 Å and 3 Ag at 2.72 to 2.77 Å"}, "lowest_mixture_of_other_formulas": [{"formula": "Ag8GeTe6", "space_group": "Pna2_1", "share_of_atoms": 0.67, "formation_energy_eV_per_atom": -0.076, "structure_is_by_analogy": true}, {"formula": "GeTe", "space_group": "R-3m", "share_of_atoms": 0.196, "formation_energy_eV_per_atom": -0.069, "structure_is_from": "Alexandria"}, {"formula": "Te", "share_of_atoms": 0.134}], "energy_above_that_mixture_meV_per_atom": 14}, "notes_on_the_results": {"notes": ["Through their 4 Te, Ag1 and Ag3 each share corners with 8 Ag (Ag–Te–Ag 103 to 113°) and 4 Ge. Through its 4 Te, Ag2 shares corners with 7 Ag (Ag–Te–Ag 99 to 113°) and 5 Ge. Through its 4 Te, Ge shares corners with 11 Ag and 1 Ge (Ge–Te–Ge 109°).", "The relaxed crystal is itself among the listed phases, one built by analogy with a form of Cu₅Sn₂Te₇.", "No lower state came from starting with parallel spins."], "on_the_method": {"known_error": "On compounds with a large volume per atom in our tests, it missed measured formation enthalpies by 0.06 eV per atom and volumes by 1.7% on average. Its competing phases and elements may have used any of our builds. Put on one zero, their energies agreed within 0.13 meV per atom in nine of ten, but about one magnetic run in fifty ended in another state."}}, "run_times": {"relaxation_and_ground_state": ["The learned potential PET-MAD, first guess at the structure, which DFT may not use (14 atoms): 12 s on 4 vCPUs (AMD EPYC).", "r²SCAN+rVV10 single point (14 atoms, 24 k-points, spin-polarised): 42 s on 4 vCPUs (AMD EPYC).", "r²SCAN+rVV10 single point, 4 runs (14 atoms): from 13 s (100 k-points, light settings) to 30 s (200 k-points) on 16 vCPUs (AMD EPYC), summing to 85 s.", "r²SCAN+rVV10 relaxation (14 atoms, 100 k-points, 5 steps): 31 s on 16 vCPUs (AMD EPYC).", "r²SCAN+rVV10 single point with band energies (14 atoms, 108 k-points, bands at 154 k-points): 56 s on 16 vCPUs (AMD EPYC).", "r²SCAN+rVV10 single point with density of states (14 atoms, 50 k-points, 400-point k-mesh for the density of states): 32 s on 16 vCPUs (AMD EPYC).", "r²SCAN+rVV10+SOC single point with density of states (14 atoms, 50 k-points, 400-point k-mesh for the density of states): 2.1 min on 16 vCPUs (AMD EPYC).", "Together these used 92 vCPU-minutes."]}}